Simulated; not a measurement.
{"formula": "CdS", "space_group": "P6_3mc", "property": "relaxed structure and ground state", "method": {"name": "BEEF-vdW", "program": "VASP 6.6.1", "in_general": "The crystal is relaxed with density functional theory in VASP, a plane-wave PAW code, using BEEF-vdW, a nonlocal van der Waals functional that was trained on molecules, solids and surfaces, with spin. DFT starts from a learned potential's guess (PET-MAD or PET-OMat) where that lies near the starting structure, and from the starting structure too where the guess goes far. A few collinear magnetic orders are tried wherever a moment survives, and the relaxation keeps the starting symmetry unless such an order lowers it. All this is at 0 K, for perfectly ordered crystals, without zero-point energy, spin–orbit coupling or a Hubbard U. VASP gives the energies, forces and stresses, and our own optimiser moves the atoms and the cell, with the stress corrected for the finite cutoff."}, "values": {"volume_Å3_per_atom": 26.57, "density_g_per_cm3": 4.51, "formation_energy_eV_per_atom": -0.669, "band_gap_eV": 1.17, "least_direct_gap_eV": 1.17, "magnetic_order": "none"}, "structure": {"cell": {"a": 4.224, "c": 6.879}, "sites": [["Cd", "2b", "1/3", "2/3", 0], ["S", "2b", "1/3", "2/3", 0.3761]], "relaxed_in": "BEEF-vdW", "starting_structure": "a measured one from the Crystallography Open Database", "before_relaxation": {"space_group": "P6_3mc", "cell": {"a": 4.15, "c": 6.737}, "sites": [["Cd", "2b", "1/3", "2/3", 0], ["S", "2b", "1/3", "2/3", 0.375]]}}, "measured": ["Measured at an unlisted temperature: a = 4.150 Å and c = 6.737 Å (Ulrich and Zachariasen, Zeitschrift für Kristallographie, 1925; COD 1011054). Cells that old were often given in kX units, and so may be 0.2% too short. The relaxed volume is 5.8% larger. In the measured cell, the relaxed fractional coordinates put every atom within 0.01 Å of its measured place."], "notes_on_the_results": {"notes": ["Relaxed CdS: space group P6_3mc, 4 atoms in the primitive cell, 26.57 Å³ per atom, 4.51 g/cm³", "Neighbours: Cd has 4 S (3 at 2.58 and 1 at 2.59 Å) [CdS₄ tetrahedron]. S has 4 Cd (3 at 2.58 and 1 at 2.59 Å).", "Formation energy: −0.669 eV per atom, from hcp Cd (space group P6_3/mmc) and orthorhombic S₈ (space group Fddd).", "Magnetism: no moments survive from a start with parallel spins.", "Band gap (BEEF-vdW): 1.17 eV, direct, at Γ."]}, "run_times": {"this_calculation": ["VASP, BEEF-vdW single point, 2 runs (4 atoms): 19 s (75 k-points, spin-polarised, light settings) and 30 s (245 k-points) on 16 vCPUs (AMD EPYC).", "The learned potential PET-OMat, finite-difference Hessian to precondition DFT's relaxation (4 atoms): 8 s on 4 vCPUs (Intel Xeon).", "VASP, BEEF-vdW relaxation (4 atoms, 75 k-points, 3 steps): 62 s on 16 vCPUs (AMD EPYC).", "VASP, BEEF-vdW single point with band energies (4 atoms, 144 k-points, bands at 67 k-points): 42 s on 16 vCPUs (AMD EPYC).", "Together these used 41 vCPU-minutes."]}}